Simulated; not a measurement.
{"formula": "SrBi2Ta2O9", "space_group": "Cmc2_1", "property": "thermal expansion", "method": {"name": "the quasi-harmonic approximation to first order (Grüneisen's relation), by finite displacements in r²SCAN", "program": "The DFT code for the forces and stresses, with our own scripts for the phonons and their sums", "known_error": "In our test of r²SCAN on 31 insulators without moments, mostly simple and all bonded in three dimensions, which left out unsettled results, the mean coefficient near 300 K was typically 9% from the measured one, and nine in ten were within 20%."}, "notes": ["Wavevectors q are in the reciprocal axes of the conventional cell.", "The vibrations are calculated without spin–orbit coupling, which can shift them with such heavy atoms."], "values": {"mean_linear_expansion_at_300_K_1e-6_per_K": null}, "structure": {"cell": {"a": 25.136, "b": 5.553, "c": 5.558}, "sites": [["Sr", "4a", 0, 0.2479, 0], ["Bi", "8b", 0.1999, 0.2819, 0.0865], ["Ta", "8b", 0.0833, 0.2521, 0.4971], ["O", "4a", 0, 0.2068, 0.4828], ["O", "8b", 0.0675, 0.491, 0.7453], ["O", "8b", 0.0836, 0.0132, 0.2252], ["O", "8b", 0.1567, 0.317, 0.4772], ["O", "8b", 0.2502, 0.0203, 0.2954]], "relaxed_in": "r²SCAN", "starting_structure": "a measured one from the Crystallography Open Database"}, "ground_state": {"method": "r²SCAN", "program": "dft", "energy_above_hull_meV_per_atom": 0, "magnetic_order": "none"}, "notes_on_the_results": {"notes": ["The expansion isn't settled, since its modes vary so much over the zone that these wavevectors don't stand for them, to judge by the learned potentials PET-OMAD and PET-MAD, on structures that the potentials relaxed and DFT didn't. Also, its wavevectors have to be checked by a finer set, which would probably take longer than a run is given here. The numbers that follow may be far off, and aren't counted as results. The phonons are frozen waves at 4 special wavevectors, in supercells of up to 56 atoms, with the crystal pulled and pushed by up to 0.8%. The wavevectors were chosen from the lattice alone, since none of the learned potentials could guide the choice.", "At 300 K the mean linear coefficient is 3.4 × 10⁻⁶/K: 8.4 along a, 1.2 along b and 0.6 along c. The mean coefficient is 1.2 at 100 K, 2.6 at 200 K, 3.9 at 400 K, 4.2 at 500 K, 4.5 at 700 K, 4.6 at 1000 K and 4.7 at 1300 K, and averages 4.3 from 300 to 1000 K. The modes and the stiffness are kept as at 0 K, so above 300 K a real crystal's coefficient usually rises further than these do.", "At 300 K the coefficient is the mean Grüneisen parameter, 0.36, times the heat capacity, 2.40 J/(K cm³), over three times the bulk modulus, 84.4 GPa by Reuss's bound, all at the volume that zero-point motion gives at 0 K. The first two multiply to the thermal pressure coefficient, by which the pressure rises at fixed volume: 0.87 MPa/K. The full quasi-harmonic approximation, which lets the crystal soften as it swells and here, as a simplification, takes each frequency as a straight line in the strain, gives 3.5 × 10⁻⁶/K, and in insulators tends to overshoot.", "The lowest third of the modes, at 105 cm⁻¹ on average and with 40% of their kinetic energy on Bi, have a Grüneisen parameter of 0.23, and add 0.9 × 10⁻⁶/K to the mean coefficient. For the middle third (266 cm⁻¹, 76% on O) those are 0.41 and 1.4, and for the highest (562 cm⁻¹, 97% on O) 0.51 and 1.2. Each parameter may be off by 0.4 or more.", "Modes with a negative Grüneisen parameter, which stiffen as the crystal swells, take 2.1 × 10⁻⁶/K from the mean coefficient, which is 37% of what the rest adds. They lie at 118 cm⁻¹ on average, with 48% of their kinetic energy on Bi.", "If the cell were held, the thermal pressure would grow by 1.13 along a, 0.74 along b and 0.43 along c, in MPa/K. The compliances that turn that into strain, at the volume of 0 K, are S₁₁ = 8.76, S₂₂ = 4.79, S₃₃ = 5.17, S₁₂ = −1.61, S₁₃ = −0.65 and S₂₃ = −1.17 per TPa.", "Zero-point motion changes the static crystal's volume by +0.43%, and warming to 300 K by a further +0.16%, which makes 13.93 Å³ per atom. That takes the bulk modulus from the static crystal's 85.2 GPa to 84.2. The heat capacity at 300 K is 20.1 J/(K·mol of atoms) at constant volume, and 20.1 at constant pressure.", "The calculated modes' frequencies follow, in cm⁻¹ at the volume of 0 K, with each one's Grüneisen parameter under an even pressure in brackets. At the zone-boundary point q = (1, 0, 0), which stands for 25.0% of the zone: 26 (2.13), 28 (−3.03), 30 (1.24), 33 (3.71), 47 (1.43), 59 (1.08), 63 (−6.43), 68 (−1.02), 70 (−0.26), 72 (−5.07), 76 (−2.45), 80 (0.88), 81 (−0.14), 82 (−0.50), 94 (−1.67), 105 (0.76), 119 (−0.60), 121 (−0.28), 129 (1.04), 130 (1.93), 131 (0.68), 137 (0.00), 145 (0.79), 145 (0.49), 147 (2.16), 147 (1.00), 159 (0.60), 163 (2.48), 163 (1.59), 173 (1.23), 185 (0.56), 189 (−1.95), 192 (0.97), 204 (−0.14), 204 (−0.04), 208 (−0.61), 217 (−0.99), 222 (0.34), 235 (−0.07), 237 (0.34), 243 (−0.99), 247 (0.70), 247 (3.70), 251 (−0.27), 258 (−0.09), 268 (0.72), 268 (1.08), 287 (0.31), 299 (0.59), 309 (1.57), 309 (−0.41), 321 (0.67), 330 (−0.56), 338 (0.63), 339 (0.01), 365 (0.27), 373 (0.05), 406 (−0.73), 423 (0.27), 423 (0.90), 435 (0.41), 436 (0.29), 437 (0.21), 444 (0.34), 445 (1.08), 455 (0.32), 461 (0.52), 466 (0.36), 520 (0.45), 551 (−0.22), 569 (1.10), 576 (1.46), 585 (0.97), 593 (1.29), 595 (−0.69), 630 (1.34), 633 (1.06), 633 (1.35), 639 (1.28), 691 (0.23), 778 (0.60), 778 (0.59), 918 (0.77), 919 (0.72). At q = (1, 0, 1/2), which stands for 25.0% of the zone: 2 × 46 (−0.86), 2 × 50 (2.97), 2 × 65 (0.06), 2 × 82 (0.83), 2 × 97 (0.24), 2 × 99 (0.11), 2 × 111 (0.80), 2 × 123 (0.80), 2 × 125 (0.80), 2 × 133 (1.00), 2 × 146 (0.69), 2 × 155 (1.08), 2 × 168 (−0.71), 2 × 172 (−1.07), 2 × 175 (0.87), 2 × 192 (0.83), 2 × 205 (0.96), 2 × 214 (1.87), 2 × 226 (0.48), 2 × 228 (0.56), 2 × 239 (−0.66), 2 × 256 (0.49), 2 × 276 (0.74), 2 × 291 (0.23), 2 × 320 (−0.25), 2 × 349 (0.32), 2 × 352 (1.34), 2 × 385 (0.26), 2 × 387 (0.21), 2 × 406 (0.52), 2 × 427 (−0.08), 2 × 430 (0.26), 2 × 459 (0.37), 2 × 466 (0.26), 2 × 514 (0.62), 2 × 535 (−0.14), 2 × 608 (1.38), 2 × 621 (1.28), 2 × 649 (0.77), 2 × 655 (1.09), 2 × 863 (0.68), 2 × 871 (0.74). At q = (1/2, 1/2, 0), which stands for 25.0% of the zone: 41 (0.50), 46 (0.37), 51 (−3.28), 56 (−1.96), 66 (0.62), 69 (0.26), 79 (−0.04), 85 (0.19), 88 (−0.04), 91 (0.55), 101 (−1.08), 103 (−0.47), 105 (0.68), 113 (0.54), 113 (0.59), 122 (0.43), 127 (−0.83), 127 (1.21), 129 (1.09), 134 (1.14), 136 (0.73), 143 (1.17), 153 (1.50), 157 (−0.05), 159 (0.30), 164 (1.54), 167 (1.26), 170 (−0.10), 174 (0.23), 182 (1.19), 190 (0.05), 196 (−1.46), 202 (−1.09), 206 (−1.08), 207 (0.48), 218 (−0.13), 230 (−0.71), 235 (−0.12), 236 (1.06), 239 (0.72), 254 (0.39), 255 (0.24), 263 (0.83), 268 (0.45), 279 (0.24), 281 (0.71), 294 (1.32), 299 (0.69), 307 (1.12), 312 (0.31), 325 (0.80), 331 (0.30), 336 (0.53), 362 (0.91), 363 (1.06), 364 (0.37), 382 (0.01), 384 (0.17), 388 (0.14), 399 (0.38), 400 (0.34), 408 (0.31), 455 (0.32), 459 (0.29), 462 (0.23), 477 (−0.09), 479 (−0.24), 489 (0.37), 509 (0.61), 515 (0.37), 541 (0.09), 541 (0.05), 601 (1.11), 610 (1.37), 617 (0.98), 618 (1.30), 629 (1.13), 630 (1.14), 673 (0.82), 674 (0.81), 852 (0.64), 861 (0.70), 874 (0.76), 883 (0.83). At q = (1/2, 1/2, 1/2), which stands for 25.0% of the zone: 2 × 46 (−1.89), 2 × 48 (−2.33), 2 × 68 (0.54), 2 × 70 (0.49), 2 × 80 (0.54), 2 × 84 (0.83), 2 × 102 (−0.82), 2 × 105 (0.21), 2 × 118 (1.05), 2 × 121 (1.11), 2 × 133 (1.12), 2 × 141 (1.11), 2 × 147 (0.08), 2 × 168 (−0.64), 2 × 188 (0.53), 2 × 207 (0.27), 2 × 219 (0.46), 2 × 223 (0.19), 2 × 228 (0.00), 2 × 258 (0.77), 2 × 283 (0.38), 2 × 306 (0.84), 2 × 321 (0.77), 2 × 323 (1.26), 2 × 327 (0.48), 2 × 344 (0.52), 2 × 354 (0.37), 2 × 359 (0.30), 2 × 378 (0.45), 2 × 383 (0.28), 2 × 431 (0.52), 2 × 433 (0.53), 2 × 483 (0.42), 2 × 487 (0.37), 2 × 506 (−0.31), 2 × 521 (−0.04), 2 × 551 (1.50), 2 × 570 (1.28), 2 × 650 (0.92), 2 × 651 (0.93), 2 × 870 (0.72), 2 × 871 (0.78).", "In DFT the crystal has no imaginary mode at the wavevectors that were calculated for these numbers, at the volume that it has at rest. It is stable throughout the zone in the learned potentials PET-OMAD, PET-MAD and PET-OMat, on structures that the potentials relaxed and DFT didn't. Left out are defects, melting and other changes of phase, and any anharmonicity beyond the modes' shift with strain.", "A separate calculation of its harmonic spectrum, by frozen waves, found no imaginary mode at its own wavevectors.", "The remaining notes are on the crystal's structure and ground state.", "Without spin–orbit coupling, a wide gap in r²SCAN of an oxide of Bi is typically within about 10% of the measured edge of absorption."]}, "run_times": {"this_property": ["The learned potential PET-OMAD, relaxation, and quasi-harmonic phonons in supercells (28-atom unit cell): 6.9 min on 4 vCPUs (AMD EPYC).", "The learned potential PET-MAD, relaxation, and quasi-harmonic phonons in supercells (28-atom unit cell): 13 min on 4 vCPUs (AMD EPYC).", "The learned potential PET-OMat, relaxation, and quasi-harmonic phonons in supercells (28-atom unit cell): 6.8 min on 4 vCPUs (AMD EPYC).", "r²SCAN single point, 58 runs (28 atoms, 60 k-points): 20 to 63 s each on 4 vCPUs (AMD EPYC), summing to 41 min.", "r²SCAN single point, 768 runs (56 atoms): from 32 s (25 k-points) to 75 s (24 k-points) on 16 vCPUs, summing to 11 h.", "Together these used 178 vCPU-hours."]}}